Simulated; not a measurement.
{"formula": "Sm2Co17H3", "space_group": "R-3m", "property": "magnetic ground state among collinear orders", "method": {"name": "r²SCAN", "program": "our DFT code", "known_error": "On metals of V to Ni other than oxides and halides in our tests, it told rightly whether a magnet has a net moment or is an antiferromagnet in 82 of 96, made strong magnets' net moments 14% too large on average, and gave moments to 13 of 22 that have no magnetic order. Its competing phases and elements may have used any of our builds. Put on one zero, their energies agreed within 0.13 meV per atom in nine of ten, but about one magnetic run in fifty ended in another state."}, "notes": ["The moments are spins alone, and a site's is that within a sphere whose radius is about 0.4 of its atom's shortest bond.", "A label such as Co1 counts that element's sites, in the structure's order.", "Moments that are too large can reverse the polarisation's sign, as they do in iron.", "Sm is calculated as trivalent, with its 4f electrons held in the core, so their moment and levels are left out. Its PAW file is pslibrary's, regenerated with an added f projector that was set by agreement with VASP.", "In our tests r²SCAN made most magnetic metals' net moments too large, a few by over half. A weak moment can be several times too large, and even a large one may not be real.", "r²SCAN puts the magnetic metals Cr, Fe and Co too low in energy beside many of their compounds, so this crystal's energy above the hull may be too high."], "caution": "Some of these results are doubtful; see the notes after them.", "structure": {"cell": {"a": 8.381, "c": 12.085}, "sites": [["Sm", "6c", 0, 0, 0.3462], ["Co", "6c", 0, 0, 0.0952], ["Co", "9d", 0.5, 0, 0.5], ["Co", "18f", 0.2805, 0, 0], ["Co", "18h", 0.1629, 0.8371, 0.1819], ["H", "9e", 0.5, 0, 0]], "relaxed_in": "r²SCAN", "starting_structure": "a calculated one from the Materials Project"}, "values": {"magnetic_order_without_4f_moments": "ferromagnetic", "kind_of_order_is_decided_in_this_method": true, "net_moment_without_4f_moments_μB_per_formula_unit": 27.37, "magnetisation_without_4f_moments_T": 1.3, "site_moments_without_4f_moments_μB": {"Sm": -0.14, "Co1": 1.93, "Co2": 1.96, "Co3": 1.72, "Co4": 1.65}, "spin_polarisation_at_fermi_level_percent_without_4f_moments": -63, "list_of_orders": [{"order": "parallel spins", "energy_meV_per_magnetic_atom": 0}, {"order": "spins opposed in none of the Co1–Co1 pairs at 2.30 Å, all of the Co2–Co3 pairs at 2.36 Å, none of the Co2–Co4 pairs at 2.40 Å and none of the Co1–Co2 pairs at 2.57 Å", "energy_meV_per_magnetic_atom": 193}, {"order": "spins opposed in all of the Co1–Co1 pairs at 2.30 Å, half of the Co2–Co3 pairs at 2.36 Å, none of the Co2–Co4 pairs at 2.40 Å and none of the Co1–Co2 pairs at 2.57 Å", "energy_meV_per_magnetic_atom": 197}]}, "ground_state": {"method": "r²SCAN", "program": "our DFT code", "energy_above_hull_meV_per_atom": 92}, "notes_on_the_results": {"notes": ["By their coarse meshes of k-points, the list's energies can be several meV off.", "The polarisation is averaged over about 0.1 eV, and is negative since it favours the minority spin.", "This is the lowest state found from 14 collinear starts. The list's distances and energies, per Co, are from rougher runs with fewer k-points, on the structure relaxed from parallel spins. With the two compared states relaxed and with the full k-points, the best other state lies 166 meV per Co higher. The list leaves out further states, from +227 up."]}}